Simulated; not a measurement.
{"molecule": "Nb(CF3)Cl4", "what": "The cross section and rate for the ionisation of tetrachloro(trifluoromethyl)niobium by electrons, with its polarisability, in the gas", "formula": "CCl4F3Nb", "ligands": {"CF3": "trifluoromethyl"}, "about": "Each species is calculated as one molecule in vacuum, in its lowest form found. Molecules are chosen to fill series, and some have never been made.", "series": ["The ions of NbCl4X, in the gas"], "method": {"structure": "The lowest form found of the neutral, a singlet, from starts that the learned potential OrbMol-v2 proposed. It was relaxed in ωB97X-D3(BJ), in PySCF.", "cross_section": "The binary-encounter-Bethe (BEB) model of Kim and Rudd (Phys. Rev. A 50, 3954), a formula with no fitted constant, on the binding and kinetic energies of Hartree–Fock orbitals from PySCF 2.15.1. Those are in def2-TZVP. The level with the largest share (87%) of the orbital that ωB97X-D3(BJ)'s ion lacks is moved to ωB97M-V's vertical ionisation energy, as is any that lies above that, and the others keep Hartree–Fock's energies, which are often too deep. The rates depend strongly on those levels, so they're rougher than the peak. It's the total over all the ions that a collision gives, but leaves out excitation followed by autoionisation. Orbitals of like energies are listed together. Atoms beyond Ne have that basis uncontracted, and SBKJC core potentials, after Huo and Kim (Chem. Phys. Lett. 319, 576). Ionisation from those cores is left out.", "on_G₀W₀'s_levels": "The same sum, on ωB97X-D3(BJ)'s orbitals in that basis, with their binding energies from PySCF's G₀W₀ (density-fitted, by analytic continuation), and with no level moved. Each estimates a band of the photoelectron spectrum, without spin–orbit coupling, though beyond about 20 eV a real band often breaks up into satellites. Levels that DFT puts deeper than 40 eV only keep DFT's energies, and are marked so. A level's make-up is Löwdin's, in the free atoms' orbitals.", "dipole_and_polarisability": "ωB97M-V without its VV10 term, in PySCF, with all electrons in x2c-TZVPPall and diffuse functions. The polarisability is the electronic part alone, from the dipole in small static fields."}, "checks_against_measurements": ["On 1 measured peak cross section of a transition metal's compound, BEB on Hartree–Fock's levels is off by 0.30 Å² (2.0%), but that is too few to judge. BEB on G₀W₀'s levels is off by 9.7%.", "The rates, and the cross sections away from the peak, aren't checked.", "On 23 measured first photoelectron bands of transition metals' compounds (mostly closed shells), G₀W₀ is off by a mean of 0.25 eV (2.6%) and at most 0.7 eV, which passes the limit of 5% that was set beforehand. Their deeper levels aren't checked.", "On 16 measured polarisabilities (of hydrides, halides, three metallocenes and OsO4), ωB97M-V is off by a mean of 0.31 Å³ (3.6%), which passes the limit of 6% that was set beforehand, as do its trends. It had no case like this one, so this counts as unchecked."], "vertical_ionisation_energy_eV": {"ωB97M-V": 10.94, "PBE0-D3(BJ)": 10.66, "r²SCAN-D4": 10.38, "B2GP-PLYP-D3(BJ)": 10.77}, "Hartree–Fock_orbitals_[binding_eV,kinetic_eV,electrons]": [[12.4, 40.6, 2, "moved to the ionisation energy"], [12.9, 26.0, 4], [13.2, 24.2, 2], [13.8, 35.7, 2], [14.1, 25.4, 2], [14.2, 28.2, 2], [15.0, 24.1, 2], [15.1, 31.7, 2], [15.5, 22.1, 2], [15.8, 27.4, 4], [16.3, 28.1, 2], [17.9, 94.0, 2], [18.4, 89.5, 4], [19.6, 84.2, 4], [22.1, 66.3, 2], [22.5, 74.6, 4], [26.4, 79.8, 2], [30.0, 16.5, 4], [30.6, 15.9, 4], [44.6, 105.3, 4], [47.1, 91.9, 2], [51.1, 45.6, 6], [80.7, 31.3, 2], [313.0, 436.5, 2], [716.9, 1013.4, 6]], "BEB_cross_section_Å²": {"12 eV": 0.0969, "15 eV": 1.03, "20 eV": 4.79, "30 eV": 10.9, "50 eV": 16.6, "70 eV": 18.4, "100 eV": 18.5, "200 eV": 15.4, "500 eV": 9.4, "1000 eV": 5.8}, "its_peak": {"eV": 86, "Å²": 18.6}, "BEB_rate_coefficient_for_Maxwellian_electrons_m³_per_s": {"kT = 2 eV": {"value": 1.6e-16, "with_the_methods'_highest_and_lowest_ionisation_energies": [1.6e-16, 1.9e-16]}, "kT = 3 eV": {"value": 1.9e-15, "with_the_methods'_highest_and_lowest_ionisation_energies": [1.9e-15, 2e-15]}, "kT = 5 eV": {"value": 1.6e-14, "with_the_methods'_highest_and_lowest_ionisation_energies": [1.6e-14, 1.7e-14]}, "kT = 10 eV": {"value": 1e-13, "with_the_methods'_highest_and_lowest_ionisation_energies": [1e-13, 1.1e-13]}}, "on_G₀W₀'s_levels": {"G₀W₀_levels_[binding_eV,kinetic_eV,electrons,make-up]": [[11.1, 50.0, 2, "43% Cl 3p, 21% F 2p"], [11.9, 27.0, 4, "98% Cl 3p"], [12.2, 24.8, 2, "99% Cl 3p"], [12.5, 37.7, 2, "75% Cl 3p"], [12.9, 25.5, 2, "93% Cl 3p"], [13.0, 30.6, 2, "88% Cl 3p"], [13.6, 28.5, 2, "74% Cl 3p"], [13.6, 33.2, 2, "70% Cl 3p"], [14.3, 29.5, 6, "73% Cl 3p"], [14.7, 28.9, 2, "68% Cl 3p, 23% Nb 4d"], [15.2, 89.0, 2, "90% F 2p"], [15.8, 83.5, 4, "88% F 2p"], [16.8, 83.6, 4, "97% F 2p"], [19.2, 60.7, 2, "61% F 2p, 27% C 2p"], [20.0, 76.7, 4, "74% F 2p"], [23.2, 83.7, 2, "57% F 2p, 20% F 2s"], [25.2, 16.6, 4, "92% Cl 3s"], [25.7, 15.9, 4, "87% Cl 3s"], [37.9, 105.8, 4, "82% F 2s"], [40.4, 90.4, 2, "69% F 2s"], [45.3, 45.3, 6, "97% Nb 4p", "DFT's"], [70.6, 31.3, 2, "97% Nb 4s", "DFT's"], [286.3, 436.0, 2, "100% C 1s", "DFT's"], [675.1, 1012.8, 6, "100% F 1s", "DFT's"]], "BEB_cross_section_Å²": {"12 eV": 0.0922, "15 eV": 1.99, "20 eV": 6.8, "30 eV": 13.9, "50 eV": 20.2, "70 eV": 21.9, "100 eV": 21.8, "200 eV": 17.8, "500 eV": 10.8, "1000 eV": 6.61}, "its_peak": {"eV": 82, "Å²": 22.0}, "BEB_rate_coefficient_for_Maxwellian_electrons_m³_per_s": {"kT = 2 eV": 2.7e-16, "kT = 3 eV": 2.9e-15, "kT = 5 eV": 2.3e-14, "kT = 10 eV": 1.4e-13}, "agreement": "Its first level, at 11.14 eV, is 2% above ωB97M-V's vertical ionisation energy. Its peak is 18% above that on Hartree–Fock's levels, and its rate at kT = 3 eV is 53% above theirs."}, "in_ωB97M-V": {"dipole_moment_D": 1.79, "mean_polarisability_Å³": 17.8}, "atoms_in_ωB97X-D3(BJ)_Å": "Nb 0.000 0.000 0.000; F 1.705 0.333 2.095; C 0.667 -0.570 2.067; F -0.119 -0.313 3.117; F 1.182 -1.784 2.285; Cl -1.723 -0.946 -1.073; Cl -1.277 1.450 1.205; Cl 1.498 -1.629 -0.538; Cl 1.073 1.613 -1.142", "run_times": ["ωB97X-D3(BJ) relaxations of a neutral species, with its vibrations, and its single points in four functionals and with spin–orbit coupling, and its ions at that structure, its Hartree–Fock orbitals and its dipole in small fields, in PySCF (9 atoms): 1,476 s on 8 vCPUs (Intel Xeon).", "ωB97X-D3(BJ) single points of a neutral and its cation, with the neutral's Hartree–Fock orbitals and G0W0 levels, in PySCF (9 atoms): 274 s on 8 vCPUs (Intel Xeon)."]}